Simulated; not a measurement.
{"property": "core-level binding energies and their shifts (XPS)", "surface": "amorphous SiO₂ with 4.1 Si–CH₃ per nm²", "species": "N (nitrogen atom), adsorbed whole. It is bonded to 1 O and 1 Si of the surface. Within the slab 1 Si–O bond opened.", "structure_from": "r²SCAN+rVV10 in our DFT code relaxed it, after a search with a learned potential. It's the lowest structure found in which the adsorbate stays whole, but the search also met a lower product of a reaction. In that functional it lies at -0.88 eV from the clean slab and the free adsorbate.", "series": ["Core levels after adsorption of single atoms on amorphous SiO₂ with 4.1 Si–CH₃ per nm², changing the element", "Core levels after adsorption of NHx on amorphous SiO₂ with 4.1 Si–CH₃ per nm², changing the number of H", "Core levels after adsorption of N on the metals, nitrides and oxides that meet in selective deposition, changing the surface", "Core levels after adsorption of N on amorphous SiO₂, changing how the surface is ended"], "slab": "The slab was cut from a glass that the learned potential PET-MAD-S 1.6 quenched from the melt, and that r²SCAN+rVV10 relaxed to zero stress. Its lower part is held, and the cut bonds there are capped with H or OH. That potential chose which silanols to condense, and annealed the top, and r²SCAN+rVV10 then chose among several forms. CH₃ took the place of every silanol's OH, and one Si bears two. Here its cell has 54 O, 29 Si, 24 H, 6 C and N in all, on 1.45 nm², which makes 0.69 of the added species per nm². This is one patch of 1.5 nm² of one glass, whose sites differ from each other and from other patches'. It has strained small rings, and hollows about 5 Å deep. Its CH₃ are crowded, so taking one off can also release strain.", "definition": "A binding energy is the energy that takes one electron out of that atom's core shell, with the other electrons relaxed and the nuclei held, as in the main line of an X-ray photoelectron spectrum (XPS). It counts from the clean face's vacuum level, with the substrate's own lines held where they are on the clean face, as spectra are aligned in practice. A measured spectrum counts from the sample's Fermi level, and so lies several eV lower, so it's the distances between the lines here, the substrate's included, that compare with one. A shift is this line less the other, so that a positive one is a higher binding energy. Its initial-state part is the change in the depth of the shell's Kohn–Sham level without a hole, and its final-state part is the rest, which is negative where the hole is better screened. Satellites, multiplets and vibrations are left out.", "method": "Plane-wave PAW DFT in VASP 6.6.1, in r²SCAN, HSE06 and PBEsol, all on that one structure, with a cutoff of 450 eV, real-space projectors, Gaussian smearing of 0.05 eV, the Γ point, and the Coulomb kernel cut off across the vacuum. The PAW files are O, Si_GW, H, C and N_GW. Each energy is the difference of two self-consistent total energies, with and without the hole (ΔSCF). The hole is spherical and has no spin, and the rest of the core is frozen. The runs are spin-polarised, with the total moment held at 1 μB. The electron leaves the slab. Our own classical correction turns the thin slab, with a hole in every cell, into a thick solid with one hole. It treats the hole as a charge in a layered dielectric (after Komsa and Pasquarello, Phys. Rev. Lett. 110, 095505, 2013), whose permittivity is the slab's own answer to a field in r²SCAN. With a hole the bands' fillings are held, with few or no empty bands, so VASP's warnings of too few bands and of their order are expected. The energy is minimised until a step gains under 3 meV, or for at most 21 steps (twice, if those still gain over 30), in PBEsol from the ground state's orbitals, and then in each other functional from the last one's. That aims at the state which grows out of the ground state, though where the hole pulls an empty level down, electrons can drift into it. Charges are Bader's, from critic2, and count the hole's own. They're only a rough guide to a shift, since a hole makes its atom's basin swell, and the border between two atoms of one element moves easily. So a species' gain of Bader electrons overstates what the hole draws from the slab, most of all where its atom is bonded to the surface. A bond here is a distance within about 0.4 Å of the sum of two covalent radii.", "scale": "The calculation gives only differences, so each functional is made to match one measured line of each element, which no shift depends on: N 1s at 405.52 eV in NH3 gas (as given by Jana and Herbert, 2023); Si 2p3/2 at 107.1 eV in SiH4 gas (our estimate from the 107.3 eV that Ozaki et al., 2016 give for Si 2p, which we take for the doublet's centre); O 1s at 539.9 eV in H2O gas (as given by Ozaki et al., 2016).", "known_errors": "Our lab check was on OH, water and small molecules on oxides, half of them on TiO₂. r²SCAN missed 14 measured shifts between two lines of one element in one sample by 0.30 eV on average, or 11% of their mean size (HSE06 by 0.31 eV and PBEsol by 0.29 eV), and by 1.1 at most, and had the right sign in 14 of the 14 of 0.2 eV or more. It missed 4 distances between lines of unlike elements by 0.34 eV on average, or 0.16% (HSE06 by 0.26 eV and PBEsol by 0.53 eV), and by 0.5 at most. That met our own marks. It had no case like this one, with such a species on this sort of substrate, so these values' errors may be larger. On the molecules by which we chose the PAW files, r²SCAN's shifts differed on average from those of all-electron PySCF, whose whole core relaxes, by 0.04 eV for N (1%; 8 molecules; 0.02 eV in the final-state part alone), 0.18 eV for Si (7%; 6 molecules; 0.11 eV in the final-state part alone) and 0.03 eV for O (2%; 8 molecules; 0.05 eV in the final-state part alone). In tests on a few insulators and semiconductors, a line moved by 0.03 eV on average and 0.16 at most with the holes twice as far apart, at the same coverage (21 holes, in PBEsol); by 0.03 eV on average and 0.10 at most with a thicker slab (9 holes, in PBEsol); by 0.01 eV on average and 0.08 at most with a finer k-mesh (15 holes, in PBEsol); by 0.03 eV on average and 0.13 at most with a cutoff of 600 eV and exact projectors (9 holes, in r²SCAN). Between our thin slabs of one compound, the distance of the substrate's own lines from each other varies by up to about 0.4 eV (0.7 in SrTiO₃). No shift of a surface species from a free molecule was checked against measurements, and such a one also has the error of the face's vacuum level. The lines are for this coverage, and include the field of the species in the other cells. In three PBEsol tests outside metals, a quarter of the coverage moved a line by 0.14 to 0.37 eV, or 14 to 27% of the species' change to the vacuum level. A line also depends on its structure: bonds 0.02 Å shorter moved one molecule's Hf 4f by 0.22 eV.", "substrate": {"about": "Its own lines are of a hole on one atom near the clean slab's middle, which is only 5 Å under its outermost atoms, moved by their initial-state shifts to the mean of that element's atoms there.", "binding_energy_eV": {"Si 2p3/2": {"r²SCAN": 108.09, "HSE06": 108.1, "PBEsol": 107.83}, "O 1s": {"r²SCAN": 537.34, "HSE06": 537.28, "PBEsol": 537.31}}, "standard_deviation_of_those_atoms'_levels_in_r²SCAN_eV": {"Si": 0.22, "O": 0.18}, "electronic_permittivity_in_the_slab's_middle_in_r²SCAN": 2.3, "change_of_the_vacuum_level_from_the_clean_face's_in_r²SCAN_eV": 0.07}, "lines": [{"line": "N 1s", "atom": "N1", "which_is": "N, bonded to O and Si of the surface", "atoms_like_it_with_itself": 1, "bond_lengths_ang": {"surface O": [1.39], "surface Si": [1.8]}, "height_over_the_clean_face's_outermost_heavy_atom_ang": -1.0, "doubt": "Its energy was slow to settle, probably as electrons drifted into a level that the hole pulls down. So every functional's value may include some or all of that transfer, and a measured line may be split, or lie higher. The atom has a moment, so its measured line is split by the hole's spin, and this is only about the mean of those parts.", "binding_energy_eV": {"r²SCAN": 404.56, "HSE06": 404.94, "PBEsol": 404.34}, "shifts": [{"from": "free NH3's N bonded to 3 H", "eV": {"r²SCAN": -0.96, "HSE06": -0.58, "PBEsol": -1.18}, "initial-state_part_in_r²SCAN_eV": 1.58, "final-state_part_in_r²SCAN_eV": -2.54}], "in_r²SCAN": {"bader_charge_without_and_with_the_hole_e": [-0.64, -0.58], "species'_gain_of_bader_electrons_with_the_hole": 0.94, "moment_without_and_with_the_hole_muB": [0.53, 0.28], "correction_for_the_hole's_images_already_included_eV": 2.16}}, {"line": "Si 2p3/2", "atom": "Si2", "which_is": "surface Si bonded to 2 O and C, and to N of the species", "atoms_like_it_with_itself": 1, "bond_lengths_ang": {"O": [1.6, 1.66], "C": [1.83], "species N": [1.8]}, "height_over_the_clean_face's_outermost_heavy_atom_ang": -1.5, "binding_energy_eV": {"r²SCAN": 106.97, "HSE06": 107.04, "PBEsol": 106.76}, "shifts": [{"from": "the substrate's own line", "eV": {"r²SCAN": -1.12, "HSE06": -1.07, "PBEsol": -1.07}, "initial-state_part_in_r²SCAN_eV": -0.89, "final-state_part_in_r²SCAN_eV": -0.23}], "in_r²SCAN": {"bader_charge_without_and_with_the_hole_e": [3.06, 2.83], "correction_for_the_hole's_images_already_included_eV": 2.21}}, {"line": "O 1s", "atom": "O3", "which_is": "surface O bonded to Si, and to N of the species", "atoms_like_it_with_itself": 1, "bond_lengths_ang": {"Si": [1.68], "species N": [1.39]}, "height_over_the_clean_face's_outermost_heavy_atom_ang": -1.6, "binding_energy_eV": {"r²SCAN": 537.98, "HSE06": 538.01, "PBEsol": 537.99}, "shifts": [{"from": "the substrate's own line", "eV": {"r²SCAN": 0.64, "HSE06": 0.73, "PBEsol": 0.68}, "initial-state_part_in_r²SCAN_eV": 1.1, "final-state_part_in_r²SCAN_eV": -0.46}], "in_r²SCAN": {"bader_charge_without_and_with_the_hole_e": [-0.97, -0.58], "moment_without_and_with_the_hole_muB": [0.14, 0.04], "correction_for_the_hole's_images_already_included_eV": 2.19}}], "agreement_of_the_functionals": {"shifts_whose_sign_they_agree_on": 3, "shifts_whose_sign_they_disagree_on": 0, "their_mean_span": "0.25 eV, or 27% of the shifts' mean size"}, "clean_face's_top_atoms'_binding_energies_in_r²SCAN_eV": ["Si bonded to 3 O and C, 1.6 Å deep: 107.43", "O bonded to 2 Si, 1.6 Å deep: 537.11", "Si bonded to 2 O and 2 C, 1.8 Å deep: 106.66", "Si bonded to 4 O, 2.1 Å deep: 108.08"], "structure": {"about": "In Å, with z along the outward normal. The atoms with lines are numbered, and the rest of the species and the slab's nearest atoms follow.", "cell_ang": [[12.048, 0.0, 0.0], [-0.184, 12.041, 0.0], [0.0, 0.0, 22.0]], "atoms": ["N1 0.00 0.00 0.00", "Si2 -1.66 0.47 -0.52", "O3 0.29 -1.23 -0.58", "O -2.43 -0.93 -0.64", "O -1.72 1.24 -1.99", "Si 1.93 -1.24 -0.94", "C -2.40 1.48 0.81", "H 0.18 1.94 -1.09", "H -2.69 0.81 1.62", "H -0.14 -3.59 -0.86", "H -3.30 2.00 0.46", "H -1.72 2.23 1.20", "O 2.08 -0.03 -2.01", "H 0.90 2.39 0.44", "O 2.21 -2.72 -1.58", "C -1.12 -3.63 -0.39", "C 0.76 2.69 -0.59", "H -1.00 -3.50 0.69", "H 2.75 -0.02 1.01", "C 3.01 -0.95 0.51", "Si -1.06 0.82 -3.41", "O -0.76 -0.75 -3.32", "Si -2.37 -2.48 -1.06", "H 2.91 -1.77 1.23", "H 1.72 2.67 -1.10", "O -0.06 -3.20 -3.38"]}, "run_times": ["the ground state of a slab in VASP, in PBEsol and then r²SCAN and then HSE06, with its answer to a field (114 atoms): 1,083 s on 16 vCPUs (Intel Xeon).", "a core hole of a slab in VASP, in PBEsol and then r²SCAN and then HSE06, 3 runs (114 atoms): 840 to 1,109 s each on 16 vCPUs (AMD EPYC, Intel Xeon)."]}